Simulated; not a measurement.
{"layers_of": "acac", "formula": "C5H7O2", "series": "Only the coverage changes.", "abbreviations": {"acac": "acetylacetonate, C5H7O2"}, "face": "Rh(100)", "about": "Part of a network of reactions for the thermal atomic layer deposition of Rh on itself. The slab was cut from the crystal at rev-vdW-DF2's lattice (a = 3.811 Å), and is 7.6 Å thick, with its lowest 60% of atoms held. In rev-vdW-DF2 its surface energy is 14% above that of the lowest face that was tried, (111). In rev-vdW-DF2's tests of this slab with Cl, CO and an adatom, a finer k-mesh than the energies' moved an energy of adsorption by up to 0.01 eV (0.6%), a wider cell (where the site was the same) by 0.007 eV (0.4%), and more held layers by 0.02 eV (1.1%), where the percentages are of those energies' mean size.", "method": "Plane-wave PAW DFT in our DFT code. rev-vdW-DF2 made the structures and vibrations, from starts that learned potentials proposed, and r²SCAN+rVV10, optB88-vdW and RPBE are single points on those structures. optB88-vdW is close kin to rev-vdW-DF2, so their agreement shows little. RPBE has no dispersion, so it binds large fragments too weakly, to the slab and to each other. A star marks what is adsorbed. Energies are electronic, with no zero-point energy unless they say so. PET-MAD ran with D3 dispersion. The slab is Rh125, with its lowest 75 atoms held, in a cell of 1.82 nm² by 27.5 Å, with a dipole correction. Its k-mesh is 2×2 shifted for structures and 3×3 shifted for energies, which are extrapolated from a Gaussian smearing of 0.2 eV. Each energy had a search for lower electronic states. rev-vdW-DF2's also tested for a magnet, and the other methods have spin only where it found one. Each layer is the lowest that was found with every copy whole and touching the slab, and with no atom of the slab over about 1.8 Å from its site. It has to repeat with the cell, so an order that doesn't fit is missed. Copies may not come within bonding distance, of about 1.25 single bonds, except by metal, Si or B atoms, or as bare P. Nothing here tests a layer against breaking up, or against a compound of the film. The cell holds only a few copies, and some counts can't pack evenly in it. So where the binding jumps, and by how much, depends on the cell as well as on the ligand. ", "known_errors": ["Against 9 binding energies of H, O and small molecules on Ru, Rh and Ir, derived from measurements, the mean absolute error was 0.33 eV (29% of the mean size) in rev-vdW-DF2, 0.49 (43%) in r²SCAN+rVV10, 0.33 (29%) in optB88-vdW and 0.29 (25%) in RPBE. In rev-vdW-DF2, all of them were too strong. RPBE's error is mostly that of NH₃ and two alkanes, which it binds too weakly or not at all. In rev-vdW-DF2, 7 differences between them of over 0.2 eV (0.61 on average) were 25% off, and 100% had the right sign. So rev-vdW-DF2 missed our pass mark (0.2 eV and 25%, with differences under 50% off and 85% right in sign). Trends between faces are barely tested. No measured case had a halogen, a precursor or a large ligand, or was on Mo or a compound.", "Against the 7 densest layers seen in vacuum on Ru and Rh, the mean absolute error was 0.10 of a layer (17% of the mean size) in rev-vdW-DF2, 0.14 (23%) in r²SCAN+rVV10, 0.10 (17%) in optB88-vdW and 0.08 (14%) in RPBE. Ours end where one more molecule binds by under 30 kT, partly at assumed temperatures, and Cl's and Br's were 56% and 31% too dense in rev-vdW-DF2, though slow sticking may limit the measured ones. Against 2 measured falls of binding with coverage on Ru, the mean absolute error was 0.18 eV (41% of the mean size) in rev-vdW-DF2, 0.15 (34%) in r²SCAN+rVV10, 0.18 (40%) in optB88-vdW and 0.07 (16%) in RPBE. So rev-vdW-DF2 met our pass mark (20% in the layers, and 0.2 eV and 50% in the falls). No measured case was of a large ligand, or on Mo or a compound.", "For 42 random fragments and faces, a search twice as long from another seed differed by 0.010 eV a copy on average over 216 counts (4% of their mean change with coverage), and 0.24 at worst, where no atom of the slab had moved by over 0.8 Å. Where one had, it was 0.037 eV a copy on average over 69 counts (11% of their mean change with coverage), and 0.23 at worst.", "In 54 random cases with no spin in the narrower cells, VASP's r²SCAN+rVV10 gave the changes in a copy's mean energy with coverage within 0.011 eV of this program's on average (2.4% of their mean size), and 0.05 eV at worst."], "search": "At each count the learned potential PET-MAD began 48 to 128 relaxations, of ordered and random arrangements and of changes to the lowest. Another learned potential also ranked the lowest, with short anneals. DFT relaxed up to 5 of each count, and a lower one may exist.", "reaction": "5 CH4(g) + 2 H2O(g) → acac* + 8.5 H2(g)", "how_to_read": "A further copy's energy is the mean for those added since the row before. Structures have z from the clean slab's highest atom, and leave out H. Distances between copies leave out H.", "clean_face_in_rev-vdW-DF2": {"sides_Å": [[13.48, 0.0], [0.0, 13.48]], "repeats_of_its_smallest_cell": 25, "work_function_eV": 5.37, "highest_atoms_Å": "Rh 1.35 1.35 -1.83; Rh 1.35 4.04 -1.83; Rh 1.35 6.74 -1.83; Rh 1.35 9.43 -1.83; Rh 1.35 12.13 -1.83; Rh 4.04 1.35 -1.83; Rh 4.04 4.04 -1.83; Rh 4.04 6.74 -1.83; Rh 4.04 9.43 -1.83; Rh 4.04 12.13 -1.83; Rh 6.74 1.35 -1.83; Rh 6.74 4.04 -1.83; Rh 6.74 6.74 -1.83; Rh 6.74 9.43 -1.83; Rh 6.74 12.13 -1.83; Rh 9.43 1.35 -1.83; Rh 9.43 4.04 -1.83; Rh 9.43 6.74 -1.83; Rh 9.43 9.43 -1.83; Rh 9.43 12.13 -1.83; Rh 12.13 1.35 -1.83; Rh 12.13 4.04 -1.83; Rh 12.13 6.74 -1.83; Rh 12.13 9.43 -1.83; Rh 12.13 12.13 -1.83; Rh 0.00 0.00 0.00; Rh 0.00 2.70 0.00; Rh 0.00 5.39 0.00; Rh 0.00 8.09 0.00; Rh 0.00 10.78 0.00; Rh 2.69 0.00 0.00; Rh 2.69 2.70 0.00; Rh 2.70 5.39 0.00; Rh 2.70 8.09 0.00; Rh 2.69 10.78 0.00; Rh 5.39 0.00 0.00; Rh 5.39 2.70 0.00; Rh 5.39 5.39 0.00; Rh 5.39 8.09 0.00; Rh 5.39 10.78 0.00; Rh 8.09 0.00 0.00; Rh 8.09 2.70 0.00; Rh 8.09 5.39 0.00; Rh 8.09 8.09 0.00; Rh 8.09 10.78 0.00; Rh 10.78 0.00 0.00; Rh 10.78 2.70 0.00; Rh 10.78 5.39 0.00; Rh 10.78 8.09 0.00; Rh 10.78 10.78 0.00"}, "layers": [{"copies": 1, "per_nm²": 0.6, "each_further_copy_eV": {"rev-vdW-DF2": 3.71, "r²SCAN+rVV10": 4.0, "optB88-vdW": 3.6, "RPBE": 6.21, "range": "2.61 eV, 60% of their mean size (0.40 eV without RPBE)", "signs": "agree"}, "in_rev-vdW-DF2": {"copies_by_their_bonds": {"C to 1 Rh (×2); C to 2 Rh; O to 1 Rh (×2)": 1}, "bonds_to_the_slab_Å": {"C–Rh": "2.17 to 2.35", "O–Rh": "2.01"}, "mean_bader_charge_e": -0.67, "work_function_eV": 5.0, "largest_move_of_a_slab_atom_Å": 0.09, "structure_Å": "C 10.95 7.07 2.97; C 11.58 8.13 2.10; O 12.90 8.04 1.99; C 10.90 9.43 1.99; C 11.58 10.73 2.10; C 10.94 11.79 2.97; O 12.90 10.83 1.99"}}, {"copies": 2, "per_nm²": 1.1, "each_further_copy_eV": {"rev-vdW-DF2": 3.52, "r²SCAN+rVV10": 3.81, "optB88-vdW": 3.41, "RPBE": 6.16, "range": "2.75 eV, 65% of their mean size (0.40 eV without RPBE)", "signs": "agree"}, "mean_of_all_copies_eV": {"rev-vdW-DF2": 3.62, "r²SCAN+rVV10": 3.91, "optB88-vdW": 3.5, "RPBE": 6.18}, "in_rev-vdW-DF2": {"copies_by_their_bonds": {"C to 1 Rh (×2); C to 2 Rh; O to 1 Rh (×2)": 2}, "bonds_to_the_slab_Å": {"C–Rh": "2.17 to 2.36", "O–Rh": "2.01 to 2.02"}, "to_the_nearest_other_copy_Å": "3.61", "mean_bader_charge_e": -0.69, "work_function_eV": 4.74, "largest_move_of_a_slab_atom_Å": 0.09, "structure_Å": "C 5.60 11.80 2.96; C 6.23 10.73 2.10; O 7.55 10.82 1.99; C 5.54 9.43 2.00; C 6.23 8.13 2.10; C 5.59 7.06 2.96; O 7.55 8.05 1.99; C 10.91 7.08 2.94; C 11.57 8.13 2.09; O 12.89 8.04 2.00; C 10.89 9.43 1.97; C 11.58 10.73 2.09; C 10.92 11.79 2.94; O 12.90 10.83 2.00"}}, {"copies": 3, "per_nm²": 1.7, "each_further_copy_eV": {"rev-vdW-DF2": 3.65, "r²SCAN+rVV10": 3.93, "optB88-vdW": 3.51, "RPBE": 6.28, "range": "2.77 eV, 64% of their mean size (0.42 eV without RPBE)", "signs": "agree"}, "mean_of_all_copies_eV": {"rev-vdW-DF2": 3.63, "r²SCAN+rVV10": 3.91, "optB88-vdW": 3.5, "RPBE": 6.22}, "in_rev-vdW-DF2": {"copies_by_their_bonds": {"C to 1 Rh (×2); C to 2 Rh; O to 1 Rh (×2)": 3}, "bonds_to_the_slab_Å": {"C–Rh": "2.16 to 2.37", "O–Rh": "2.00 to 2.02"}, "to_the_nearest_other_copy_Å": "3.34 to 3.60", "mean_bader_charge_e": -0.7, "work_function_eV": 4.52, "largest_move_of_a_slab_atom_Å": 0.09, "structure_Å": "C 5.58 11.83 2.92; C 6.22 10.75 2.09; O 7.55 10.83 1.99; C 5.54 9.44 2.01; C 6.22 8.14 2.09; C 5.59 7.07 2.96; O 7.54 8.06 2.00; C 3.73 2.52 2.95; C 2.67 1.89 2.09; O 2.76 0.57 1.99; C 1.37 2.58 1.99; C 0.06 1.90 2.09; C -0.99 2.55 2.97; O -0.04 0.59 1.98; C 10.89 7.04 2.93; C 11.56 8.09 2.08; O 12.88 7.99 2.00; C 10.88 9.40 1.96; C 11.59 10.69 2.09; C 10.95 11.75 2.96; O 12.91 10.76 2.00"}}, {"copies": 4, "per_nm²": 2.2, "each_further_copy_eV": {"rev-vdW-DF2": 3.92, "r²SCAN+rVV10": 4.09, "optB88-vdW": 3.76, "RPBE": 7.17, "range": "3.41 eV, 72% of their mean size (0.33 eV without RPBE)", "signs": "agree"}, "mean_of_all_copies_eV": {"rev-vdW-DF2": 3.7, "r²SCAN+rVV10": 3.96, "optB88-vdW": 3.57, "RPBE": 6.45}, "in_rev-vdW-DF2": {"copies_by_their_bonds": {"C to 1 Rh (×2); C to 2 Rh; O to 1 Rh (×2)": 2, "C to 1 Rh (×3); O to 2 Rh (×2)": 1, "C to 1 Rh (×2); O to 2 Rh (×2)": 1}, "bonds_to_the_slab_Å": {"C–Rh": "2.09 to 2.45", "O–Rh": "2.00 to 2.24"}, "to_the_nearest_other_copy_Å": "3.35 to 3.39", "mean_bader_charge_e": -0.79, "work_function_eV": 4.2, "largest_move_of_a_slab_atom_Å": 0.24, "structure_Å": "C 14.06 2.84 2.96; C 14.23 1.83 1.83; O 15.58 1.53 1.62; C 13.43 0.58 1.94; C 11.99 0.47 2.13; C 11.53 -0.58 3.12; O 11.08 1.34 1.76; C 7.62 11.25 3.00; C 7.01 12.26 2.08; O 5.76 12.02 1.65; C 7.40 13.64 2.04; C 6.26 14.61 1.91; C 5.25 14.64 3.05; O 6.67 15.89 1.59; C 10.70 9.13 2.90; C 10.00 8.08 2.07; O 8.68 8.19 2.00; C 10.66 6.76 1.96; C 9.94 5.49 2.11; C 10.51 4.50 3.10; O 8.62 5.42 1.98; C 2.47 6.93 2.93; C 1.85 8.02 2.09; O 0.52 7.95 2.00; C 2.56 9.30 1.99; C 1.93 10.63 2.10; C 2.63 11.60 3.03; O 0.61 10.77 2.02"}}, {"copies": 5, "per_nm²": 2.8, "each_further_copy_eV": {"rev-vdW-DF2": 5.39, "r²SCAN+rVV10": 5.78, "optB88-vdW": 5.17, "RPBE": 8.35, "range": "3.18 eV, 52% of their mean size (0.61 eV without RPBE)", "signs": "agree"}, "mean_of_all_copies_eV": {"rev-vdW-DF2": 4.04, "r²SCAN+rVV10": 4.32, "optB88-vdW": 3.89, "RPBE": 6.83}, "in_rev-vdW-DF2": {"copies_by_their_bonds": {"C to 1 Rh (×3); O to 2 Rh (×2)": 3, "C to 1 Rh; O to 1 Rh": 1, "C to 1 Rh (×2); C to 2 Rh; O to 1 Rh (×2)": 1}, "bonds_to_the_slab_Å": {"C–Rh": "2.05 to 2.45", "O–Rh": "2.03 to 2.22"}, "to_the_nearest_other_copy_Å": "2.96 to 3.32", "mean_bader_charge_e": -0.76, "work_function_eV": 4.17, "largest_move_of_a_slab_atom_Å": 0.24, "structure_Å": "C 14.39 2.35 3.29; C 14.39 1.63 1.94; O 15.69 1.28 1.62; C 13.34 0.55 1.87; C 11.95 1.06 1.90; C 11.03 0.75 3.05; O 11.95 2.42 1.59; C 5.94 7.94 2.87; C 6.90 7.18 2.00; O 6.59 5.91 1.64; C 8.31 7.45 2.03; C 9.20 6.27 1.88; C 9.17 5.23 3.00; O 10.49 6.65 1.57; C 1.92 11.71 4.12; C 1.68 11.06 2.79; O 2.73 10.91 2.09; C 0.40 10.55 2.34; C -0.80 10.78 3.17; C -1.95 9.80 3.10; O -0.89 11.76 3.92; C -0.77 5.56 3.19; C 0.10 6.18 2.11; O 0.00 7.48 1.99; C 1.36 5.47 1.85; C 2.67 6.14 2.06; C 3.58 5.43 3.06; O 2.79 7.45 2.00; C 7.83 11.35 2.89; C 7.10 12.34 2.02; O 5.85 12.02 1.64; C 7.40 13.73 2.06; C 6.24 14.66 1.91; C 5.22 14.65 3.04; O 6.63 15.95 1.61"}}, {"copies": 6, "per_nm²": 3.3, "each_further_copy_eV": {"rev-vdW-DF2": 5.24, "r²SCAN+rVV10": 5.78, "optB88-vdW": 4.92, "RPBE": 7.82, "range": "2.90 eV, 49% of their mean size (0.86 eV without RPBE)", "signs": "agree"}, "mean_of_all_copies_eV": {"rev-vdW-DF2": 4.24, "r²SCAN+rVV10": 4.57, "optB88-vdW": 4.06, "RPBE": 7.0}, "in_rev-vdW-DF2": {"copies_by_their_bonds": {"C to 1 Rh (×3); O to 2 Rh (×2)": 1, "C to 1 Rh (×2); O to 1 Rh; O to 2 Rh": 1, "C to 1 Rh; O to 1 Rh (×2)": 1, "C to 1 Rh (×2); C to 2 Rh; O to 1 Rh (×2)": 1, "C to 1 Rh; C to 2 Rh; O to 1 Rh (×2)": 1, "C to 1 Rh; H to 1 Rh; O to 1 Rh (×2)": 1}, "bonds_to_the_slab_Å": {"C–Rh": "2.05 to 2.40", "H–Rh": "1.88", "O–Rh": "2.01 to 2.19"}, "to_the_nearest_other_copy_Å": "2.66 to 2.93", "mean_bader_charge_e": -0.68, "work_function_eV": 3.45, "largest_move_of_a_slab_atom_Å": 0.3, "structure_Å": "C 11.19 6.31 3.24; C 11.96 6.46 1.94; O 11.94 7.81 1.55; C 13.36 5.97 1.87; C 14.38 7.08 1.89; C 14.34 8.02 3.09; O 15.68 6.73 1.60; C 8.34 3.16 3.06; C 9.23 3.45 1.86; O 9.31 4.83 1.63; C 10.63 2.87 1.95; C 10.90 1.60 2.64; C 11.53 1.70 4.00; O 10.72 0.46 2.16; C 5.24 1.84 4.31; C 5.48 1.78 2.82; O 5.24 2.85 2.17; C 6.10 0.71 2.12; C 6.90 -0.31 2.73; C 6.52 -1.07 3.97; O 8.01 -0.59 2.18; C 2.44 -0.98 2.95; C 1.80 0.07 2.06; O 0.47 0.01 1.99; C 2.48 1.36 1.95; C 1.79 2.66 2.11; C 2.39 3.64 3.09; O 0.47 2.74 1.99; C 4.32 8.47 3.09; C 5.37 8.87 2.08; O 5.54 10.19 2.01; C 6.57 7.98 1.86; C 6.53 6.68 2.53; C 7.32 6.49 3.80; O 5.81 5.72 2.14; C 9.40 10.50 4.31; C 9.59 10.51 2.82; O 8.54 10.28 2.14; C 10.86 10.63 2.16; C 12.12 10.95 2.75; C 12.32 11.52 4.13; O 13.21 10.76 2.11"}}, {"copies": 7, "per_nm²": 3.9, "each_further_copy_eV": {"rev-vdW-DF2": 6.56, "r²SCAN+rVV10": 7.1, "optB88-vdW": 6.04, "RPBE": 8.49, "range": "2.45 eV, 35% of their mean size (1.06 eV without RPBE)", "signs": "agree"}, "mean_of_all_copies_eV": {"rev-vdW-DF2": 4.57, "r²SCAN+rVV10": 4.93, "optB88-vdW": 4.34, "RPBE": 7.21}, "in_rev-vdW-DF2": {"copies_by_their_bonds": {"C to 1 Rh; H to 1 Rh; O to 1 Rh (×2)": 3, "C to 1 Rh (×2); O to 1 Rh; O to 2 Rh": 2, "O to 1 Rh": 1, "C to 1 Rh (×3); O to 2 Rh (×2)": 1}, "bonds_to_the_slab_Å": {"C–Rh": "2.08 to 2.49", "H–Rh": "1.85 to 1.97", "O–Rh": "2.04 to 2.26"}, "to_the_nearest_other_copy_Å": "2.80 to 2.86", "mean_bader_charge_e": -0.58, "work_function_eV": 3.9, "largest_move_of_a_slab_atom_Å": 0.26, "structure_Å": "C 12.09 1.44 4.06; C 12.77 1.24 2.73; O 13.02 2.30 2.08; C 13.19 -0.03 2.20; C 13.01 -1.32 2.79; C 12.47 -1.55 4.19; O 13.33 -2.38 2.16; C 3.37 2.02 6.46; C 2.03 2.17 5.74; O 1.00 1.99 6.42; C 1.90 2.52 4.35; C 2.79 2.51 3.28; C 4.25 2.19 3.34; O 2.30 2.82 2.12; C 3.88 5.43 4.31; C 4.08 5.50 2.81; O 3.01 5.59 2.14; C 5.37 5.54 2.17; C 6.64 5.31 2.79; C 6.86 5.00 4.26; O 7.72 5.41 2.12; C 3.12 12.34 4.28; C 2.95 12.11 2.80; O 2.88 13.17 2.12; C 2.98 10.81 2.16; C 2.57 9.59 2.75; C 1.81 9.51 4.05; O 2.76 8.46 2.18; C 7.09 -1.12 3.90; C 6.86 -0.39 2.60; O 5.70 -0.41 2.10; C 7.98 0.34 2.02; C 7.90 1.85 2.06; C 8.80 2.47 3.09; O 6.80 2.54 1.77; C 13.95 6.37 4.11; C 13.45 6.47 2.69; O 13.39 7.62 2.18; C 12.98 5.25 2.01; C 11.48 5.10 2.11; C 10.78 5.59 3.36; O 10.86 4.03 1.62; C 10.72 9.15 3.07; C 9.75 9.27 1.91; O 9.61 10.62 1.58; C 8.46 8.57 2.09; C 7.15 9.16 2.12; C 6.13 8.65 3.10; O 6.86 10.38 1.67"}}, {"copies": 8, "per_nm²": 4.4, "each_further_copy_eV": {"rev-vdW-DF2": 6.99, "r²SCAN+rVV10": 7.67, "optB88-vdW": 6.56, "RPBE": 9.39, "range": "2.83 eV, 37% of their mean size (1.11 eV without RPBE)", "signs": "agree"}, "mean_of_all_copies_eV": {"rev-vdW-DF2": 4.87, "r²SCAN+rVV10": 5.27, "optB88-vdW": 4.62, "RPBE": 7.48}, "in_rev-vdW-DF2": {"copies_by_their_bonds": {"O to 1 Rh": 2, "C to 1 Rh; O to 1 Rh (×2)": 2, "O to 2 Rh": 1, "C to 1 Rh (×2); C to 2 Rh; O to 1 Rh (×2)": 1, "C to 1 Rh; H to 1 Rh; O to 1 Rh (×2)": 1, "C to 1 Rh (×3); O to 2 Rh (×2)": 1}, "bonds_to_the_slab_Å": {"C–Rh": "2.08 to 2.44", "H–Rh": "1.94", "O–Rh": "2.00 to 2.18"}, "to_the_nearest_other_copy_Å": "2.71 to 3.01", "mean_bader_charge_e": -0.53, "work_function_eV": 4.55, "largest_move_of_a_slab_atom_Å": 0.23, "structure_Å": "C 4.40 6.06 6.37; C 5.80 5.79 5.81; O 6.76 5.86 6.60; C 6.05 5.44 4.43; C 5.27 5.53 3.29; C 3.86 6.00 3.27; O 5.82 5.25 2.14; C 1.63 11.57 6.13; C 2.68 11.85 5.06; O 3.81 12.18 5.46; C 2.44 11.70 3.65; C 1.32 11.28 2.98; C -0.04 11.06 3.58; O 1.35 11.01 1.68; C 1.22 4.05 4.02; C 1.33 3.36 2.68; O 2.43 3.40 2.09; C 0.20 2.57 2.13; C 0.24 1.21 2.76; C 0.43 1.10 4.25; O 0.09 0.16 2.11; C 10.36 9.94 3.30; C 9.87 10.79 2.13; O 8.56 10.70 1.96; C 10.58 12.07 1.85; C 9.83 13.32 2.13; C 10.35 14.08 3.34; O 8.54 13.42 1.94; C 4.34 1.79 4.18; C 5.41 2.19 3.19; O 4.92 2.35 2.00; C 6.75 2.39 3.50; C 7.40 2.47 4.77; C 6.69 2.25 6.09; O 8.62 2.76 4.81; C -1.15 6.88 4.05; C -0.40 6.82 2.74; O -0.23 5.71 2.19; C 0.15 8.06 2.15; C 1.52 8.28 2.74; C 1.73 8.26 4.24; O 2.54 8.42 2.05; C 6.63 12.23 3.98; C 5.87 12.04 2.70; O 5.56 13.11 2.09; C 5.47 10.77 2.15; C 5.62 9.49 2.78; C 5.87 9.29 4.25; O 5.45 8.42 2.11; C 10.74 4.14 3.15; C 9.87 4.15 1.91; O 9.49 2.88 1.54; C 8.72 5.09 1.95; C 9.04 6.48 1.96; C 8.28 7.45 2.82; O 10.33 6.78 1.64"}}, {"copies": 9, "per_nm²": 5.0, "each_further_copy_eV": {"rev-vdW-DF2": 6.72, "r²SCAN+rVV10": 7.18, "optB88-vdW": 6.37, "RPBE": 9.81, "range": "3.44 eV, 46% of their mean size (0.81 eV without RPBE)", "signs": "agree"}, "mean_of_all_copies_eV": {"rev-vdW-DF2": 5.08, "r²SCAN+rVV10": 5.48, "optB88-vdW": 4.82, "RPBE": 7.74}, "in_rev-vdW-DF2": {"copies_by_their_bonds": {"O to 2 Rh": 3, "C to 1 Rh; H to 1 Rh; O to 1 Rh (×2)": 3, "O to 1 Rh": 1, "C to 1 Rh; O to 1 Rh (×2)": 1, "C to 1 Rh (×2); O to 1 Rh; O to 2 Rh": 1}, "bonds_to_the_slab_Å": {"C–Rh": "2.08 to 2.19", "H–Rh": "1.78 to 2.00", "O–Rh": "2.04 to 2.23"}, "to_the_nearest_other_copy_Å": "2.61 to 2.96", "mean_bader_charge_e": -0.49, "work_function_eV": 4.65, "largest_move_of_a_slab_atom_Å": 0.15, "structure_Å": "C 3.08 8.12 2.64; C 4.47 7.99 3.11; O 5.40 7.85 2.21; C 4.76 7.99 4.46; C 3.88 8.15 5.59; C 4.55 8.09 6.95; O 2.65 8.37 5.54; C 0.33 2.68 6.33; C 0.22 1.52 5.36; O 0.03 0.39 5.84; C 0.32 1.84 3.95; C 0.23 0.93 2.91; C 0.23 -0.54 3.09; O 0.15 1.31 1.65; C 7.85 6.99 4.24; C 7.88 6.75 2.76; O 8.02 7.80 2.07; C 7.74 5.45 2.13; C 8.10 4.20 2.77; C 8.29 4.04 4.24; O 8.28 3.15 2.07; C -0.13 9.49 4.27; C 0.04 9.24 2.80; O 0.06 10.31 2.11; C 0.22 7.98 2.17; C 0.39 6.70 2.79; C 0.85 6.45 4.20; O 0.35 5.64 2.08; C 3.77 0.74 4.17; C 3.85 0.40 2.71; O 2.80 0.36 2.04; C 5.20 0.23 2.09; C 6.00 1.36 2.59; C 6.97 1.13 3.71; O 5.75 2.52 2.17; C 5.80 10.68 3.44; C 4.37 10.90 3.04; O 4.14 10.85 1.73; C 3.35 11.12 3.93; C 3.52 11.31 5.37; C 2.26 11.45 6.21; O 4.62 11.40 5.93; C 2.67 3.74 2.99; C 3.82 4.66 2.86; O 3.97 5.23 1.67; C 4.75 4.94 3.84; C 4.77 4.68 5.26; C 3.55 4.23 6.04; O 5.81 4.92 5.90; C 11.09 6.88 4.32; C 10.90 6.69 2.83; O 10.76 7.77 2.18; C 10.83 5.41 2.19; C 11.13 4.13 2.78; C 11.51 3.92 4.22; O 11.08 3.06 2.09; C 10.74 13.62 3.42; C 10.30 12.92 2.16; O 9.23 13.52 1.65; C 10.52 11.42 2.04; C 9.37 10.77 2.68; C 9.44 10.47 4.15; O 8.29 10.60 2.09"}}], "denser_layers": "The search stopped once further copies bound over 3.5 eV more weakly than a lone one on PET-MAD. The last rows may lie past any real saturation.", "whether_the_methods_agree_on_further_copies": {"margin_eV": 0.05, "on_each_member's_sign": {"agree": 9, "disagree": 0}, "on_each_pair's_order": {"agree": 32, "disagree": 2, "too_close_to_tell": 2}}, "run_times": ["a search for a fragment's layers with the learned potential PET-MAD (251 atoms): 9,523 s on 16 vCPUs (AMD EPYC).", "anneals by molecular dynamics, and relaxations with a learned potential, and not DFT, 9 runs (139 to 251 atoms): 90 to 137 s each on one shared H100.", "relaxations with a learned potential, and not DFT, 9 runs (139 to 251 atoms): 2 to 8 s each on one shared H100.", "rev-vdW-DF2 relaxation of a slab in our DFT code, 39 runs (125 to 251 atoms): 157 to 4,353 s each on 16 vCPUs (AMD EPYC, Intel Xeon).", "a run of our DFT code that needed more memory, 6 runs (125 to 195 atoms): 209 to 1,071 s each on 16 vCPUs (AMD EPYC, Intel Xeon).", "rev-vdW-DF2 single point on a slab in our DFT code, with a search for lower electronic states, 10 runs (125 to 251 atoms): 457 to 957 s each on 32 vCPUs (AMD EPYC, Intel Xeon).", "r²SCAN+rVV10 single point on a slab in our DFT code, with a search for lower electronic states, 6 runs (125 to 195 atoms): 551 to 1,937 s each on 16 vCPUs (AMD EPYC, Intel Xeon).", "optB88-vdW single point on a slab in our DFT code, with a search for lower electronic states, 6 runs (125 to 195 atoms): 224 to 527 s each on 16 vCPUs (AMD EPYC, Intel Xeon).", "RPBE single point on a slab in our DFT code, with a search for lower electronic states, 6 runs (125 to 195 atoms): 101 to 438 s each on 16 vCPUs (AMD EPYC, Intel Xeon).", "rev-vdW-DF2 single point on a slab in our DFT code, with a search for lower electronic states (125 atoms): 273 s on 16 vCPUs (Intel Xeon).", "r²SCAN+rVV10 single point on a slab in our DFT code, with a search for lower electronic states, 4 runs (209 to 251 atoms): 385 to 510 s each on 32 vCPUs (AMD EPYC, Intel Xeon).", "optB88-vdW single point on a slab in our DFT code, with a search for lower electronic states, 4 runs (209 to 251 atoms): 125 to 190 s each on 32 vCPUs (AMD EPYC).", "RPBE single point on a slab in our DFT code, with a search for lower electronic states, 4 runs (209 to 251 atoms): 91 to 185 s each on 32 vCPUs (AMD EPYC, Intel Xeon)."]}